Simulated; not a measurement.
{"formula": "CaIrSb", "space_group": "Pnma", "property": "relaxed structure and formation energy", "method": {"name": "r²SCAN", "program": "our DFT code", "known_error": "On compounds other than oxides and halides in our tests, it missed measured formation enthalpies by 0.06 eV per atom and volumes by 1.6% on average. Its competing phases and elements may have used any of our builds. Put on one zero, their energies agreed within 0.13 meV per atom in nine of ten, but about one magnetic run in fifty ended in another state."}, "notes": ["A learned potential took the relaxation's first steps, and DFT finished it. No distortion of lower symmetry was looked for, except any that an order of spins or orbitals brings, so the crystal may be unstable against one.", "The values with spin–orbit coupling rest on a further run, with no atom moved. All the others leave it out. In our tests on six compounds, our DFT code and VASP differed by 0.01 eV per atom on average in the coupling's effect on the formation energy.", "The hull is built from a list of measured and predicted phases of these elements, in the same method. Most of those were relaxed by a learned potential and then loosely by DFT, which in a few left the potential's cell as it was.", "In our tests the cohesive energies of 22 transition metals missed by 0.4 eV per atom on average, and a compound carries its elements' errors in proportion.", "The states at the Fermi level are averaged over about 0.1 eV.", "The formation energy is relative to fcc Ca, fcc Ir and rhombohedral Sb.", "Our list of phases has no other structure of this formula, so none was compared."], "values": {"formation_energy_eV_per_atom": -0.762, "energy_above_hull_meV_per_atom": 20, "cohesive_energy_eV_per_atom": 4.68, "band_gap_eV": 0.0, "states_at_fermi_level_per_eV_per_atom": 0.47, "unenhanced_sommerfeld_coefficient_mJ_per_K2_per_mol_of_atoms": 1.11, "density_g_per_cm3": 9.07, "volume_Å3_per_atom": 21.6, "magnetic_order": "none", "formation_energy_with_spin_orbit_eV_per_atom": -0.745, "band_gap_with_spin_orbit_eV": 0.0, "states_at_fermi_level_with_spin_orbit_per_eV_per_atom": 0.5, "dimensions_of_bonding": 3, "is_polar": false, "nearest_neighbours_Å": {"Ir–Sb": 2.65, "Ca–Ir": 3.07}, "neighbours": {"Ca": "6 Ir at 3.07 to 3.47 Å, 6 Sb at 3.19 to 3.32 Å and 4 Ca (2 at 3.75 and 2 at 3.78 Å)", "Ir": "4 Sb (1 at 2.65, 2 at 2.67 and 1 at 2.75 Å) and 6 Ca at 3.07 to 3.47 Å", "Sb": "4 Ir (1 at 2.65, 2 at 2.67 and 1 at 2.75 Å) and 6 Ca at 3.19 to 3.32 Å"}, "shortest_distances_of_other_pairs_Å": {"Sb–Sb": 3.72, "Ir–Ir": 3.95}, "lowest_mixture_of_other_formulas": [{"formula": "Ca4Ir7Sb6", "space_group": "Im-3m", "share_of_atoms": 0.63, "formation_energy_eV_per_atom": -0.648, "structure_is_by_analogy": true}, {"formula": "Ca4Sb3", "space_group": "Pbam", "share_of_atoms": 0.259, "formation_energy_eV_per_atom": -1.208, "structure_is_by_analogy": true}, {"formula": "CaIr2", "space_group": "P6_3/mmc", "share_of_atoms": 0.111, "formation_energy_eV_per_atom": -0.545, "structure_is_by_analogy": true}], "energy_above_that_mixture_meV_per_atom": 20}, "structure": {"cell": {"a": 7.347, "b": 4.56, "c": 7.738}, "sites": [["Ca", "4c", 0.0137, 0.25, 0.1922], ["Ir", "4c", 0.304, 0.25, 0.9064], ["Sb", "4c", 0.1786, 0.25, 0.5848]], "relaxed_in": "r²SCAN", "before_relaxation": {"source": "a calculated one, made by putting other elements into a structure from the Materials Project or the Crystallography Open Database and relaxing it with the learned potential PET-OMat", "space_group": "Pnma", "cell": {"a": 7.366, "b": 4.6, "c": 7.803}, "sites": [["Ca", "4c", 0.013, 0.25, 0.1907], ["Ir", "4c", 0.3007, 0.25, 0.9065], ["Sb", "4c", 0.1747, 0.25, 0.585]]}}, "notes_on_the_results": {"notes": ["The relaxed crystal is itself among the listed phases, one from OQMD.", "No lower state came from starting with parallel or opposed spins."]}, "run_times": {"relaxation_and_ground_state": ["Our DFT code, r²SCAN single point, 7 runs (12 atoms): from 17 s (128 k-points, light settings) to 47 s (128 k-points, spin-polarised, light settings) on 4 vCPUs (AMD EPYC), summing to 4.0 min.", "Our DFT code, r²SCAN single point, 4 runs: from 12 s (12 atoms, 350 k-points) to 26 s (24 atoms, 64 k-points, spin-polarised, light settings) on 16 vCPUs (AMD EPYC), summing to 70 s.", "Our DFT code, r²SCAN relaxation (12 atoms, 160 k-points, 5 steps): 14 s on 16 vCPUs (AMD EPYC).", "Our DFT code, r²SCAN single point with band energies (12 atoms, 200 k-points, bands at 170 k-points): 20 s on 16 vCPUs (AMD EPYC).", "Our DFT code, r²SCAN single point with density of states (12 atoms, 64 k-points, 512-point k-mesh for the density of states): 16 s on 16 vCPUs (AMD EPYC).", "Our DFT code, r²SCAN+SOC single point with density of states (12 atoms, 64 k-points, 512-point k-mesh for the density of states): 54 s on 16 vCPUs (AMD EPYC).", "Together these used 63 vCPU-minutes."]}}